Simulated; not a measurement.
{"formula": "LaFeCuAl5", "space_group": "Imm2", "property": "magnetic moments under pressure", "method": {"name": "r²SCAN, from cells of slightly less and more volume with the shape and atoms relaxed, at 0 K", "program": "dft", "known_error": "In our tests of r²SCAN on three strongly magnetic metals, the net moment's fall with pressure was within 12% of the measured one in two of them, but three times too small in YFe₂, and in 29 crystals whose d ln m/d ln V was 1 or more, another meta-GGA found no magnetic order in half, and typically differed by a factor of two in the rest."}, "notes": ["The remaining notes are on the crystal's structure and ground state.", "r²SCAN puts the magnetic metals Cr, Fe and Co too low in energy beside many of their compounds, so one that has been made can seem unstable, most of all where that element is among its competing phases.", "r²SCAN can give a metal moments that are too large, or that the real one lacks, and can choose the wrong order."], "caution": "The crystal's structure or ground state is in some doubt; see the notes after the results.", "structure": {"cell": {"a": 3.994, "b": 7.226, "c": 9.719}, "sites": [["La", "2a", 0, 0, 0], ["Fe", "2b", 0, 0.5, 0.2408], ["Cu", "2b", 0, 0.5, 0.757], ["Al", "2b", 0, 0.5, 0.0009], ["Al", "4d", 0, 0.1853, 0.6601], ["Al", "4d", 0, 0.1889, 0.3433]], "relaxed_in": "r²SCAN", "starting_structure": "a calculated one from the Open Quantum Materials Database"}, "values": {"log_moment_slope_with_log_volume": 1.42, "hydrostatic_bulk_modulus_GPa": 91.0}, "ground_state": {"method": "r²SCAN", "program": "dft", "energy_above_hull_meV_per_atom": 49, "magnetic_order": "antiferromagnetic"}, "notes_on_the_results": {"notes": ["With 2% less and more volume (steps of 0.02 in ln V), and the shape and atoms relaxed, in the same magnetic order, the pressure changes by +1.90 and −1.74 GPa, which is a bulk modulus of 91.0 GPa. Each 1% of volume changes a by 0.34%, b by 0.27% and c by 0.39%.", "The integral of the spin density's size, which is 0.31 μB per atom, changes by −2.85% when squeezed and by +2.81% when stretched, so d ln m/d ln V is 1.42.", "The remaining notes are on the crystal's structure and ground state.", "In its magnetic order, a distortion strains the crystal by up to 0.4% and shifts atoms by up to 0.02 Å, which is averaged out in the structure that is given."]}, "run_times": {"this_property": ["r²SCAN relaxation in a fixed cell, 7 runs (16 atoms, 320 k-points, spin-polarised): from 40 s (3 steps) to 1.8 min (4 steps) on 16 vCPUs, summing to 7.4 min."]}}